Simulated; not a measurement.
{"formula": "SrCoGa5", "space_group": "P4/mmm", "property": "orbital make-up of the electronic states", "method": {"name": "r²SCAN, with Löwdin's projections of the states", "program": "our DFT code", "known_error": "In our tests on 61 crystals, our DFT code and VASP agreed within 0.05 eV on a centre and 1 point on a share nine times in ten, but another choice of orbitals often changes a share by 10 to 60% of itself, and typically moves a centre by 0.1 eV, or by 0.3 for an early metal's d and 0.7 for a metal's p."}, "notes": ["Our DFT code projects the states on free atoms' orbitals, made orthogonal by Löwdin's method, and our own script averages over energy, so counts and shares are approximate.", "A shell's centre is the mean energy of the middle 80% of its filled states, over all its element's atoms, and its marks are the means around their 10% and 90% points. Its count includes its share of the bonds, so a formally empty shell has one too.", "Energies are from the Fermi level, and states are counted down to −12 eV, or −17 for Ga 4s and Ga 4p. A shell may have gaps between its marks, so its centre is a mean and needn't be a level. Weight in a distant band can pull a mark far out, and the centre too.", "Densities of states are of both spins, and are converged to about 5%, except beside narrow peaks and in dips. Those at the Fermi level are averaged over about 0.1 eV, so beside a steep edge they take in its tail.", "The rest of the states lies in shells that aren't named, such as most elements' outer s, or in no orbital, as between the atoms. Most metals' empty p shells aren't projected on, so their neighbours' counts and shares take in part of that weight.", "The empty d shell of Sr is projected on for the shares, and not for the counts.", "The d shell of Sr is wide enough to take in part of the neighbours' states, so its weight at the Fermi level can be too high.", "The remaining notes are on the crystal's structure and ground state.", "r²SCAN puts the magnetic metals Cr, Fe and Co too low in energy beside many of their compounds, so one that has been made can seem unstable, most of all where that element is among its competing phases."], "values": {"filled_shells": {"Co 3d": {"electrons_per_atom": 8.0, "centre_eV": -1.53, "lower_mark_eV": -3.0, "upper_mark_eV": -0.6}, "Ga 4s": {"electrons_per_atom": 1.2, "centre_eV": -5.89, "lower_mark_eV": -8.9, "upper_mark_eV": -2.4}, "Ga 4p": {"electrons_per_atom": 2.1, "centre_eV": -2.95, "lower_mark_eV": -7.5, "upper_mark_eV": -0.6}}, "states_at_the_fermi_level_per_eV_per_atom": 0.33, "mean_states_per_eV_per_atom_in_ranges_from_the_fermi_level": {"−1.5 to 0 eV": 0.71, "−0.3 to 0 eV": 0.41, "0 to 0.3 eV": 0.31, "0 to 1.5 eV": 0.39}, "shares_at_the_fermi_level_percent": {"Ga 4p": 47, "Co 3d": 28, "Sr 4d": 15, "Ga 4s": 7, "the rest": 3}, "states_at_the_fermi_level_per_eV_per_atom_of_its_element": {"Sr 4d": 0.34, "Co 3d": 0.66, "Ga 4s": 0.034, "Ga 4p": 0.22}}, "structure": {"cell": {"a": 4.292, "c": 7.008}, "sites": [["Sr", "1a", 0, 0, 0], ["Co", "1b", 0, 0, 0.5], ["Ga", "1c", 0.5, 0.5, 0], ["Ga", "4i", 0, 0.5, 0.3193]], "relaxed_in": "r²SCAN", "starting_structure": "a calculated one from the Alexandria database"}, "ground_state": {"method": "r²SCAN", "program": "our DFT code", "energy_above_hull_meV_per_atom": 190, "magnetic_order": "none"}, "notes_on_the_results": {"notes": ["Within 1.5 eV of the Fermi level the density of states, per eV and atom and averaged over about 0.1 eV, is highest (1.10) at −0.90 eV. It stays above half of that from −1.38 to −0.38 eV. Within 1.5 eV of the Fermi level it is lowest (0.30) at +0.10 eV."]}, "run_times": {"this_property": ["Our DFT code, r²SCAN single point with density of states, 2 runs (7 atoms, 320 k-points, 2,250-point k-mesh for the density of states): 24 to 74 s each on 4 vCPUs.", "Of these, the runs added for the analysis of the shells (methods run: r²SCAN) used 4.9 vCPU-minutes.", "Of these, the runs added for the analysis of the Fermi level (methods run: r²SCAN) used 96 vCPU-seconds.", "A calculation may also rest on runs that weren't added for it."]}}